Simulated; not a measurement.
{"film": "amorphous In–Zn oxide (In:Zn = 5:1)", "defect": "an oxygen vacancy", "method": "Plane-wave PAW DFT in VASP 6.6.1, with the potentials In_d, Ga_d_GW, Zn, O and H, at 450 eV, in a periodic amorphous cell of about 72 metal atoms, made self-consistent at the one k-point (¼, ¼, ¼). Each run begins with a rough one in PBEsol, which in a charged cell gives a BRMIX warning, as it starts from neutral atoms. Every run is a single point at a structure that r²SCAN relaxed in our DFT code, in a cell that a learned potential had quenched. A defect's structure is a minimum from a search about one site. It needn't be the lowest there, nor its charge the stable one. The cell has one defect for about 100 O, and a uniform background cancels any charge. Its O are matched to the perfect film's by the least movement, which also names any vacant site, and a distance from the defect is from the nearest of that site and its H. r²SCAN and LAK are meta-GGAs, and HSE06 is a screened hybrid. A quadrupole coupling, as NMR sees it, is C_Q = eQV_zz/h, where V_zz is the largest principal value in size of the electric field gradient at the nucleus, with the atoms at rest and no spin. η is that tensor's asymmetry, from 0 to 1, and near 1 the sign of C_Q means little. Q is 2.85783 for ²H, −25.58 for ¹⁷O, 772 for ¹¹⁵In, 107 for ⁷¹Ga and 122 for ⁶⁷Zn, in mb (Pyykkö, Mol. Phys. 116, 1328, 2018), the last good to 8%. The cores are frozen, so their polarisation is left out. The atoms described are any H, any hydroxyl's O, the nearest metal to any H on metal and, where electrons are trapped, the nearby metal or pair of metals whose spheres gain most s electrons in r²SCAN. Beside an H, those must also match the metals that hold the electrons in our DFT code. If that leaves no O or no metal, the most changed one is added, which is that within 4 Å whose 1s level the defect moves most, up or down. In, Ga and Zn count as bonded to O within 2.65, 2.35 and 2.5 Å, and to H within 2.45, 2.2 and 2.25, and H to O within 1.3.", "film's_making": "The film is modelled by 7 cubic, periodic and stoichiometric cells of 174 atoms, with no surface and no hydrogen of their own. A learned potential cooled each from a melt, at 30 K/ps from 1,900 to 700 K, at no pressure. Most compositions were cooled more slowly, but those like this one then tend to crystallise. 1 more of this film's cells was dropped for beginning to crystallise. r²SCAN relaxed the cells to zero pressure, though a cube keeps a shear stress of about 1 GPa, and aged them: it put a vacancy (neutral, and +2) or a proton at each O, or a hydride beside each metal atom, relaxed, undid that and relaxed again, and kept any form that was over 0.04 eV lower with no O–O or metal–metal bond. A wider search can still find lower ones. A sputtered or ALD film isn't made so, and its structure may differ.", "known_errors": "Against PySCF's r²SCAN with all electrons in 11 small molecules, the gradients at In, Ga and Zn were on average 10 to 12% too small with the usual potentials, and 2 to 4% with semicore ones, which free the next s and p shells. With either they were about 4% too small at O, and 3% too large at H. In four cells of amorphous InGaZnO₄, semicore potentials raised In's by 10%, Ga's by 9% and Zn's by 4%. No value here is corrected for that. In five defects' cells with the usual potentials, a cutoff of 600 eV or four k-points moved an element's in r²SCAN by under 1% on average. No larger cell was tried, and no second code has repeated a film.", "lab_check": "Against seven measured couplings of Zn, Ga and O in crystalline oxides and hydroxides, r²SCAN's median miss was 20%, which misses our bar of 15%, LAK's 20% and HSE06's 18%. r²SCAN's were 20 to 26% too small at three Ga, 43% at the one Zn, and up to 17% too large at three O. With semicore potentials, which we tried afterwards, its median miss was 18%. We found none at In or H, or in a film.", "series": "Quadrupole couplings: oxygen vacancies in amorphous In–Zn oxide (In:Zn = 5:1)", "cell": {"name": "cell 1, site 108, from a later search", "atoms_with_no_defect": "In60 Zn12 O102", "side_Å": 13.3, "film's_density_g/cm³": 6.63}, "charge": "+2", "metals_about_the_vacant_site_in_the_perfect_film": "In3", "atoms_within_4_Å_of_the_defect_or_described_below,_by_their_numbers_in_this_cell,_xyz_in_Å": "the vacant site: 0.00 0.00 0.00; O 95: -1.41 0.59 0.87; In 56: 0.23 0.03 1.91; In 22: -1.81 -0.39 -0.98; O 165: 2.04 0.51 0.89; O 130: -0.65 -1.85 -2.07; O 94: -1.46 1.61 -1.94; In 31: 2.86 -0.46 -0.67; O 78: 1.10 -1.84 2.15; O 85: 1.96 -2.34 -0.90; O 114: 2.36 0.11 -2.57; O 125: -2.96 -1.90 -0.06; O 102: 0.85 1.78 2.99; O 119: -0.79 3.46 0.61; In 8: -2.68 2.42 0.44; In 48: 1.25 -1.60 -3.11; In 50: 1.22 -3.43 0.76; O 149: -3.66 0.85 -0.57; In 47: -0.17 3.58 -1.45", "about_this_form": ["The perfect film here is a lower form of the cell, to which the search for this defect led.", "The film doesn't go back once this defect is undone, so its changes include a lasting rearrangement."], "nuclei": [{"nucleus": "¹⁷O of atom 149", "is": "the most changed O within 4 Å", "neighbours_(and_how_many_O_each_metal_has)": "In at 2.11 Å (5 O), In at 2.12 Å (5 O), In at 2.23 Å (6 O), In at 2.27 Å (6 O)", "from_the_defect_Å": 3.8, "in_the_perfect_film": "In at 2.13 Å (5 O), In at 2.14 Å (5 O), In at 2.25 Å (6 O), In at 2.37 Å (6 O)", "moved_from_there_Å": 0.3, "in_the_perfect_film_in_r²SCAN": {"C_Q_MHz": 2.61, "η": 0.53}, "C_Q_MHz": {"r²SCAN": 4.0, "LAK": 3.84, "HSE06": 4.13}, "η": {"r²SCAN": 0.64, "LAK": 0.62, "HSE06": 0.66}}, {"nucleus": "¹¹⁵In of atom 56", "is": "the most changed metal within 4 Å", "neighbours": "O at 2.02, 2.08, 2.13, 2.14 and 2.27 Å; nearest metal Zn at 3.02 Å", "from_the_defect_Å": 1.92, "in_the_perfect_film": "O at 2.01, 2.09, 2.16, 2.17 and 2.27 Å; nearest metal Zn at 2.91 Å", "moved_from_there_Å": 0.35, "in_the_perfect_film_in_r²SCAN": {"C_Q_MHz": -267, "η": 0.77}, "C_Q_MHz": {"r²SCAN": -199, "LAK": -197, "HSE06": -211}, "η": {"r²SCAN": 0.52, "LAK": 0.53, "HSE06": 0.51}}], "other_atoms_within_4_Å": {"columns": "the atom (and its neighbours), its distance from the defect in Å, C_Q in MHz in the perfect film in r²SCAN, the same here in r²SCAN, LAK and HSE06, and η here in r²SCAN", "rows": ["O 95 (In3, was In4) 1.76 -2.41 6.10 5.67 6.39 0.38", "In 22 (6 O) 2.09 185 177 174 186 0.48", "O 165 (In3) 2.28 4.67 5.64 5.13 5.94 0.58", "O 130 (In4) 2.85 1.25 3.08 2.97 3.18 0.29", "O 94 (In4) 2.92 1.64 1.84 1.69 2.00 0.22", "In 31 (4 O) 2.97 -165 -184 -184 -194 0.85", "O 78 (In4) 3.04 -3.14 -3.12 -2.92 -3.29 0.92", "O 85 (In4, was In3) 3.18 3.18 2.63 2.39 2.79 0.41", "O 114 (In3) 3.49 6.42 5.98 5.45 6.31 0.47", "O 125 (In3, was In4) 3.52 -2.17 4.62 4.29 4.89 0.23", "O 102 (In3Zn) 3.58 -2.30 -2.81 -2.71 -2.90 0.89", "O 119 (In3Zn, was In3) 3.60 5.57 5.58 5.27 5.86 0.81", "In 8 (5 O) 3.64 160 326 320 342 0.33", "In 48 (6 O) 3.71 222 257 256 268 0.42", "In 50 (5 O) 3.72 -199 144 142 154 0.80", "In 47 (5 O) 3.87 -220 -182 -179 -194 0.15"]}, "run_times": ["r²SCAN ground state, with core levels and field gradients, in VASP, 2 runs (173 to 174 atoms): 397 to 604 s each on 16 vCPUs (Intel Xeon).", "LAK ground state, with core levels and field gradients, in VASP (173 atoms): 582 s on 16 vCPUs (AMD EPYC).", "HSE06 ground state, with core levels and field gradients, in VASP (173 atoms): 2,318 s on 16 vCPUs (Intel Xeon)."]}